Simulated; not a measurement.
{"film": "amorphous In–Ga oxide (In:Ga = 3:1)", "defect": "one added F", "series": "Added F atoms in amorphous In–Ga oxide (In:Ga = 3:1), from site to site", "method": "Plane-wave PAW DFT in our DFT code, at the one k-point (¼, ¼, ¼) and at the film's own fixed lattice. r²SCAN found the structures, with the middle of a smooth cutoff at 330 eV in the searches and then at 540 eV. HSE06, DD-PBE0 and HISS are single points at those structures, at 510 eV. DD-PBE0 has 1/ε∞ = 0.255 of exact exchange, by the film's calculated ε∞, and HISS is a double range-separated hybrid. An even number of electrons was relaxed without spin, and then tested for a lower magnetic state in r²SCAN, but not in the hybrids. \"HSE06, relaxed\" is no single point, but has each structure converged again in HSE06. At each charge DFT relaxed starting structures about the site. Where a first round of those gave a form of the wanted sort, with an even number of electrons, a learned potential proposed more. The lowest form of that sort was taken, which needn't be the lowest in the cell. Where hops were searched, it then settled, step by step, into any lower minimum that it reaches with its charge kept, either over less than 0.2 eV or, if that minimum is no hop away, by a way no higher than its lowest hop. The film wasn't annealed about it. Only the ion F⁻ was searched, between the film's atoms or in the place of an O that it pushes out. The first starts lay within about 3.5 Å of the chosen O, and were followed wherever they relaxed to. A formation energy has the Fermi level at the same method's conduction edge, counts F from ½F₂ at rest, and has Kumagai and Oba's correction for a charge's images. The edges are from a 2×2×2 mesh through Γ. Electrons that spread over more than a quarter of the atoms are the band's, and give no value. Atoms' charges and spins, lengths and harmonic wavenumbers are r²SCAN's, the last with all but the defect's own atoms held. A free energy adds the ideal gases, those atoms' modes and an O₂'s spin states, less the chosen O's three modes for each O of the film that those atoms include or replace, and no other change in the film's vibrations or edges. To see whether the glass itself had relaxed, each of r²SCAN's forms was undone and relaxed, which can miss a gain. A form one hop away wasn't, and may include one. It's the end of a hop that was recorded, and others may end lower. In, Ga and Zn count as bonded to O, F or N within 2.65, 2.35 and 2.5 Å, and to Cl within 0.35 more. Two anions are bonded within 2.1 Å, or 2.3 with Cl. A metal's count of O leaves out an added O₂. Its bond to O is broken or made if it passes that length by 0.15 Å on both sides. Coordinates are in Å from the middle of the defect's anions, or from the O that has most of a lone hole, as are a form's distances to the chosen site and to other forms. The film's change leaves out any atom that is added or taken out, with its bonds.", "film's_making": "The film is modelled by 8 cubic, periodic and stoichiometric cells of 180 atoms, with no surface and no hydrogen of their own. A learned potential cooled each from a melt, at 10 K/ps from 1,900 to 700 K, at no pressure. r²SCAN relaxed the cells to zero pressure, though a cube keeps a shear stress of about 1 GPa, and aged them: it put a vacancy (neutral, and +2) or a proton at each O, or a hydride beside each metal atom, relaxed, undid that and relaxed again, and kept any form that was over 0.04 eV lower with no O–O or metal–metal bond. A wider search can still find lower ones. A sputtered or ALD film isn't made so, and its structure may differ.", "known_errors": "At 30 sites of ten such defects in three compositions, r²SCAN's search was repeated with up to twice the starts and other random shakes. Of their 55 forms, 51 kept their energy within 0.05 eV. The other four differed by 0.3 to 0.5 eV (20 to 35% of r²SCAN's mean gap), two each way, so a search can miss a lower form. In cells four times as large, relaxed again in r²SCAN at the lower cutoff and with no new search, 55 formation energies moved by 0.13 eV, and 39 levels by 0.12 (root mean squares; both about 9% of that gap). Those of charged added O, of two holes and of two trapped electrons moved by up to 0.5. At the same structures, 16 r²SCAN levels differed in VASP by 0.04 eV, and 47 formation energies by 0.08 (root mean squares; 3 and 6% of that gap).", "lab_check": "No energy or level of this defect in an amorphous film was compared with a measurement, so those and their trends with composition are unchecked. In crystals, the enthalpies of making ZnF₂ and GaF₃ from their metals' oxides and F₂, with O₂ given off, were compared with measured ones, at 298 K and with r²SCAN's harmonic modes. HSE06's were 2.5% off (0.05 eV for each F; a root mean square), within our bar of 0.2 eV, r²SCAN's and DD-PBE0's 3%, and HISS's 6%. HSE06's gap of amorphous InGaZnO₄ is 21% under measured ones, and DD-PBE0's and HISS's are 8 to 9% over.", "cell": {"atoms": "In54 Ga18 O108", "side_Å": 13.25, "film's_density_g/cm³": 6.51}, "site": "cell 8, site 91, an O that was chosen at random, apart from its cell's others", "cell's_gap_eV": {"r²SCAN": 1.32, "HSE06": 2.29, "DD-PBE0": 3.03, "HISS": 3.22, "HSE06, relaxed": 2.32}, "calculated_static_permittivity_in_the_correction": 15.0, "charges": [{"charge": "−1", "starting_structures": "54", "it_is": "a fluoride ion", "its_anions": [{"atom": "F", "its_metals_(and_how_many_O_each_has)": "Ga at 2.02 Å (4 O), In at 2.39 Å (5 O), In at 2.44 Å (5 O)", "Bader_charge_e": -0.8}], "from_the_chosen_site_Å": 7.31, "film's_change": {"furthest_move": "O by 0.36 Å", "bonds_broken": "1 Ga–O"}, "atoms_within_3.5_Å_xyz": "F 0.00 0.00 0.00; Ga 1.45 1.41 0.13; In -1.78 -0.25 1.58; In 1.48 -1.14 -1.56; O -0.04 2.32 -0.89; O 2.56 -0.09 -0.09; O -0.12 -0.47 2.73; O 0.32 -2.66 -0.79; O -2.88 -0.32 -0.12; O 1.38 1.98 1.88; O 1.72 0.71 -2.71; O -2.26 1.88 1.86; O -1.93 0.70 -2.81", "its_own_atoms'_wavenumbers_cm⁻¹": [328, 268, 189], "formation_energy_eV": {"r²SCAN": -2.52, "HSE06": -2.44, "DD-PBE0": -2.78, "HISS": -3.09, "HSE06, relaxed": -2.47}, "of_which_the_images'_correction_in_r²SCAN_eV": 0.1, "to_add_for_a_free_energy_eV": {"against": "1 bar of F₂", "100 °C": 0.32, "250 °C": 0.44}}], "note_on_the_runs": "A run of rough relaxations has up to four, with the time of all and the steps of the longest.", "run_times": ["rough r²SCAN relaxations of a search, in our DFT code, 16 runs (180 to 181 atoms): 101 to 1,036 s each on 4 vCPUs (AMD EPYC, Intel Xeon).", "relaxations with a learned potential, and not DFT (181 atoms): 7 s on one shared H100.", "r²SCAN relaxation and single point, in our DFT code, 2 runs (180 to 181 atoms): 222 to 353 s each on 8 vCPUs (AMD EPYC, AMD EPYC 9755).", "single points in HSE06, DD-PBE0, HISS, with the search for lower states, in our DFT code, 2 runs (180 to 181 atoms): 40 to 55 s each on one H100.", "HSE06 relaxation and single point, in our DFT code, 2 runs (180 to 181 atoms): 26 to 27 s each on one H100.", "r²SCAN force constants by finite differences, in our DFT code, 2 runs (180 to 181 atoms): 239 to 424 s each on 8 vCPUs (AMD EPYC, Intel Xeon).", "the molecule F₂ in each method, with its modes, in our DFT code (2 atoms): 210 s on 8 vCPUs (AMD EPYC 9755).", "rough r²SCAN relaxations of a search, in our DFT code (180 atoms): 46 s on 8 vCPUs (AMD EPYC).", "single points in r²SCAN, HSE06, DD-PBE0, HISS, with the search for lower states, in our DFT code (180 atoms): 147 s on one H100.", "single points in HSE06, with the search for lower states, in our DFT code (180 atoms): 44 s on one H100."]}